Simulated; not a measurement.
{"formula": "Y3RhIr2Zn2Sn", "space_group": "Amm2", "property": "orbital make-up of the electronic states", "method": {"name": "r²SCAN, with Löwdin's projections of the states", "program": "our DFT code", "known_error": "In our tests on 61 crystals, our DFT code and VASP agreed within 0.05 eV on a centre and 1 point on a share nine times in ten, but another choice of orbitals often changes a share by 10 to 60% of itself, and typically moves a centre by 0.1 eV, or by 0.3 for an early metal's d and 0.7 for a metal's p."}, "notes": ["Our DFT code projects the states on free atoms' orbitals, made orthogonal by Löwdin's method, and our own script averages over energy, so counts and shares are approximate.", "A shell's centre is the mean energy of the middle 80% of its filled states, over all its element's atoms, and its marks are the means around their 10% and 90% points. Its count includes its share of the bonds, so a formally empty shell has one too.", "In our tests against measurement (in arXiv:1505.05245 and arXiv:2007.11150), r²SCAN put the d states of Zn and Cd 1.6 to 3.2 eV too high.", "Energies are from the Fermi level, and states are counted down to −12 eV, or −17 for Y 4d, Zn 3d, Sn 5s and Sn 5p. A shell may have gaps between its marks, so its centre is a mean and needn't be a level. Weight in a distant band can pull a mark far out, and the centre too.", "Densities of states are of both spins, and are converged to about 5%, except beside narrow peaks and in dips. Those at the Fermi level are averaged over about 0.1 eV, so beside a steep edge they take in its tail.", "The rest of the states lies in shells that aren't named, such as most elements' outer s, or in no orbital, as between the atoms. Most metals' empty p shells aren't projected on, so their neighbours' counts and shares take in part of that weight.", "The d shell of Y is wide enough to take in part of the neighbours' states, so its weight in the filled states and at the Fermi level can be too high.", "These states are calculated without spin–orbit coupling, which would split Ir 5d and Sn 5p."], "values": {"filled_shells": {"Y 4d": {"electrons_per_atom": 2.1, "centre_eV": -2.71, "lower_mark_eV": -5.5, "upper_mark_eV": -0.5}, "Rh 4d": {"electrons_per_atom": 8.6, "centre_eV": -2.39, "lower_mark_eV": -4.1, "upper_mark_eV": -1.3}, "Ir 5d": {"electrons_per_atom": 8.3, "centre_eV": -2.47, "lower_mark_eV": -3.8, "upper_mark_eV": -1.3}, "Zn 3d": {"electrons_per_atom": 10.0, "centre_eV": -7.16, "lower_mark_eV": -7.3, "upper_mark_eV": -7.0}, "Sn 5s": {"electrons_per_atom": 1.4, "centre_eV": -8.17, "lower_mark_eV": -9.3, "upper_mark_eV": -3.0}, "Sn 5p": {"electrons_per_atom": 2.8, "centre_eV": -3.44, "lower_mark_eV": -5.6, "upper_mark_eV": -0.6}}, "states_at_the_fermi_level_per_eV_per_atom": 0.64, "mean_states_per_eV_per_atom_in_ranges_from_the_fermi_level": {"−1.5 to 0 eV": 0.52, "−0.3 to 0 eV": 0.55, "0 to 0.3 eV": 0.66, "0 to 1.5 eV": 0.56}, "shares_at_the_fermi_level_percent": {"Y 4d": 36, "Ir 5d": 15, "Sn 5p": 13, "Rh 4d": 10, "Sn 5s": 1, "the rest": 24}, "states_at_the_fermi_level_per_eV_per_atom_of_its_element": {"Y 4d": 0.71, "Rh 4d": 0.56, "Ir 5d": 0.43, "Zn 3d": 0.011, "Sn 5s": 0.048, "Sn 5p": 0.78}}, "structure": {"cell": {"a": 3.873, "b": 12.61, "c": 7.246}, "sites": [["Y", "2a", 0, 0, 0], ["Y", "4d", 0, 0.2075, 0.3993], ["Rh", "2a", 0, 0, 0.6038], ["Ir", "4e", 0.5, 0.1667, 0.1031], ["Zn", "4e", 0.5, 0.128, 0.7305], ["Sn", "2b", 0.5, 0, 0.3553]], "relaxed_in": "r²SCAN", "starting_structure": "a calculated one from the Open Quantum Materials Database"}, "ground_state": {"method": "r²SCAN", "program": "our DFT code", "energy_above_hull_meV_per_atom": 43, "magnetic_order": "none"}, "notes_on_the_results": {"notes": ["Within 1.5 eV of the Fermi level the density of states, per eV and atom and averaged over about 0.1 eV, is highest (0.91) at −1.35 eV. Within 1.5 eV of the Fermi level it is lowest (0.33) at −0.70 eV."]}, "run_times": {"this_property": ["Our DFT code, r²SCAN single point with density of states (9 atoms, 324 k-points, 2,057-point k-mesh for the density of states): 60 s on 16 vCPUs (AMD EPYC)."]}}